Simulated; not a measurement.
{"formula": "SrNi2Sb2", "space_group": "P4/nmm", "property": "orbital make-up of the electronic states", "method": {"name": "r²SCAN, with Löwdin's projections of the states", "program": "our DFT code", "known_error": "In our tests on 61 crystals, our DFT code and VASP agreed within 0.05 eV on a centre and 1 point on a share nine times in ten, but another choice of orbitals often changes a share by 10 to 60% of itself, and typically moves a centre by 0.1 eV, or by 0.3 for an early metal's d and 0.7 for a metal's p."}, "notes": ["Our DFT code projects the states on free atoms' orbitals, made orthogonal by Löwdin's method, and our own script averages over energy, so counts and shares are approximate.", "A shell's centre is the mean energy of the middle 80% of its filled states, over all its element's atoms, and its marks are the means around their 10% and 90% points. Its count includes its share of the bonds, so a formally empty shell has one too.", "Energies are from the Fermi level, and states are counted down to −12 eV, or −17 for Sb 5s and Sb 5p. A shell may have gaps between its marks, so its centre is a mean and needn't be a level. Weight in a distant band can pull a mark far out, and the centre too.", "Densities of states are of both spins, and are converged to about 5%, except beside narrow peaks and in dips. Those at the Fermi level are averaged over about 0.1 eV, so beside a steep edge they take in its tail.", "The rest of the states lies in shells that aren't named, such as most elements' outer s, or in no orbital, as between the atoms. Most metals' empty p shells aren't projected on, so their neighbours' counts and shares take in part of that weight.", "The empty d shell of Sr is projected on for the shares, and not for the counts.", "The d shell of Sr is wide enough to take in part of the neighbours' states, so its weight at the Fermi level can be too high.", "These states are calculated without spin–orbit coupling, which would split Sb 5p."], "structure": {"origin_choice": 2, "cell": {"a": 4.498, "c": 10.205}, "sites": [["Sr", "2c", 0.25, 0.25, 0.2417], ["Ni", "2a", 0.75, 0.25, 0], ["Ni", "2c", 0.25, 0.25, 0.6227], ["Sb", "2b", 0.75, 0.25, 0.5], ["Sb", "2c", 0.25, 0.25, 0.8755]], "relaxed_in": "r²SCAN", "starting_structure": "a calculated one from the Open Quantum Materials Database"}, "values": {"filled_shells": {"Ni 3d": {"electrons_per_atom": 9.0, "centre_eV": -1.76, "lower_mark_eV": -3.2, "upper_mark_eV": -0.8}, "Sb 5s": {"electrons_per_atom": 1.7, "centre_eV": -9.86, "lower_mark_eV": -11.5, "upper_mark_eV": -5.2}, "Sb 5p": {"electrons_per_atom": 3.9, "centre_eV": -3.51, "lower_mark_eV": -5.8, "upper_mark_eV": -0.9}}, "states_at_the_fermi_level_per_eV_per_atom": 0.6, "mean_states_per_eV_per_atom_in_ranges_from_the_fermi_level": {"−1.5 to 0 eV": 1.13, "−0.3 to 0 eV": 0.64, "0 to 0.3 eV": 0.51, "0 to 1.5 eV": 0.35}, "shares_at_the_fermi_level_percent": {"Ni 3d": 49, "Sb 5p": 28, "Sr 4d": 12, "Sb 5s": 4, "the rest": 6}, "states_at_the_fermi_level_per_eV_per_atom_of_its_element": {"Sr 4d": 0.38, "Ni 3d": 0.73, "Sb 5s": 0.063, "Sb 5p": 0.42}}, "ground_state": {"method": "r²SCAN", "program": "our DFT code", "energy_above_hull_meV_per_atom": 6, "magnetic_order": "none"}, "notes_on_the_results": {"notes": ["Within 1.5 eV of the Fermi level the density of states, per eV and atom and averaged over about 0.1 eV, is highest (2.70) at the lower end of that range. Within 1.5 eV of the Fermi level it is lowest (0.20) at the upper end of that range.", "The remaining notes are on the crystal's structure and ground state.", "The crystal lies 6 meV per atom above another structure of this formula, one from our own calculations in space group C2/m."]}, "run_times": {"this_property": ["Our DFT code, r²SCAN single point with density of states, 2 runs (10 atoms, 256 k-points, 1,575-point k-mesh for the density of states): 23 to 26 s each on 16 vCPUs (AMD EPYC).", "Of these, the runs added for the analysis of the shells (methods run: r²SCAN) used 6.9 vCPU-minutes.", "Of these, the runs added for the analysis of the Fermi level (methods run: r²SCAN) used 6.1 vCPU-minutes.", "A calculation may also rest on runs that weren't added for it."]}}